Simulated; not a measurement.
{"formula": "Ba2CoB6O12", "space_group": "R-3", "property": "vacancy", "of": {"defect": "Co vacancy", "charge": 0}, "method": {"name": "r²SCAN+U (U = 2.3 eV on Co) supercell, relaxed in a fixed cell", "program": "dft", "known_error": ""}, "notes": ["Only the neutral defect was calculated, though in a crystal with a gap a charged one may cost less.", "The remaining notes are on the crystal's structure and ground state.", "In our tests on oxides, the gap in r²SCAN with a U missed measured ones by 0.5 eV on average, and was about as often too wide as too narrow.", "r²SCAN+U can choose the wrong magnetic order, or give one to a crystal that really has none."], "caution": "The crystal's structure or ground state is in some doubt; see the notes after the results.", "structure": {"cell": {"a": 7.083, "c": 16.632}, "sites": [["Ba", "6c", 0, 0, 0.2105], ["Co", "3a", 0, 0, 0], ["B", "18f", 0.0551, 0.2238, 0.5888], ["O", "18f", 0.0031, 0.7644, 0.0802], ["O", "18f", 0.0522, 0.2149, 0.4107]], "relaxed_in": "r²SCAN+U (U = 2.3 eV on Co)", "starting_structure": "a measured one from the Crystallography Open Database"}, "values": {"formation_energy_with_its_atom_put_in_its_element_eV": null, "element_as": null, "change_of_net_moment_muB": null}, "ground_state": {"method": "r²SCAN+U", "program": "dft", "energy_above_hull_meV_per_atom": 6, "magnetic_order": "ferromagnetic", "kind_of_order_is_decided_in_this_method": false}, "notes_on_the_results": {"notes": ["Its energy isn't settled. It changes how the orbitals are filled over 5.0 Å away, so the supercell has left the crystal's state. In a supercell of 126 atoms that repeats every 11.8 Å, the calculation gave 5.04 eV for the vacancy, against Co's fitted energy. The cell's net moment changed by −1.00 μB. A lone vacancy's energy in this crystal may be very different, so nothing here counts as a value. A learned potential (PET-OMat) gave DFT its first guess. Two further starting structures for DFT had a new bond between two of the vacancy's anions. Those gave no clearly lower form.", "The remaining notes are on the crystal's structure and ground state.", "The magnetic order is undecided, since the lowest states are too close to rank with confidence."]}, "run_times": {"this_property": ["The learned potential PET-OMat, relaxations of a supercell with a vacancy (125 atoms, 1 defect position): 2.0 min on 16 vCPUs (AMD EPYC).", "r²SCAN+U relaxation in a fixed cell, 7 runs (8 k-points, spin-polarised): from 2.4 min (126 atoms, 6 steps) to 21 min (125 atoms, 34 steps) on 16 vCPUs, summing to 90 min.", "r²SCAN+U single point, 3 runs (spin-polarised): from 18 s (21 atoms, 108 k-points) to 59 s (125 atoms, 18 k-points) on 16 vCPUs, summing to 1.7 min.", "Together these used 25 vCPU-hours.", "Its runs, timed or not, include those on the perfect crystal, but not any shared ones behind its element's energy."]}}